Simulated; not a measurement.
{"film": "RuSi", "face": "CsCl-type RuSi(110)", "precursor": "Ru(Me-amd)2(CO)2", "co_reactants": ["SiH3CH3"], "abbreviations": {"HMe-amd": "N,N'-dimethylacetamidine, C4H10N2", "Me-amd": "N,N'-dimethylacetamidinate, C4H9N2"}, "about": "A calculated cycle of thermal atomic layer deposition (ALD), in growth on one face of the film itself, so it says nothing of nucleation on another material. Its values are calculated, and use a measurement only where they say so. The precursor and the process may never have been tried, and volatility wasn't calculated. * marks an adsorbed species, (g) a gas and (s) a solid. Formulas show which atoms are joined, and no multiple bonds.", "caveat": "In rev-vdW-DF2's tests of this slab with Cl, CO and an adatom, a finer k-mesh than the energies' moved an energy of adsorption by up to 0.03 eV (1.5%), a wider cell (where the site was the same) by 0.02 eV (1.1%), and more held layers by 0.04 eV (2.2%), where the percentages are of those energies' mean size. The film is taken to be this form of the crystal, though it may grow in another, or be amorphous.", "series": ["Thermal ALD on CsCl-type RuSi(110) with SiH3CH3, in which the metal's precursor changes", "Thermal ALD on CsCl-type RuSi(110) from Ru(Me-amd)2(CO)2, in which the co-reactant changes", "Thermal ALD from Ru(Me-amd)2(CO)2 and SiH3CH3, in which the film or its face changes"], "conditions": "Ru(Me-amd)2(CO)2 at 10 Pa for 2 s, then SiH3CH3 at 100 Pa for 10 s, each followed by 5 s in vacuum.", "method": {"slab": "The slab was cut from the crystal at rev-vdW-DF2's lattice (a = 2.931 Å), and is 6.3 Å thick, with its lowest 50% of atoms held and Ru and Si outermost. In rev-vdW-DF2 it had the lowest surface energy of 8 endings of 5 low-index faces that aren't polar, each in its smallest cell, at chemical potentials midway between those of the film's equilibria with its two neighbouring solids.", "dft": "Plane-wave PAW DFT in our DFT code. Each adsorbed fragment and each step was calculated alone on a slab about 11 to 14 Å wide. Learned potentials proposed poses and paths, and rev-vdW-DF2 gave the structures and the adsorbates' harmonic vibrations. r²SCAN+rVV10, optB88-vdW and RPBE are single points on those. optB88-vdW is close kin to rev-vdW-DF2, so their agreement shows little. RPBE has no dispersion, and can leave a molecule unbound on those structures, which acts as a false barrier to its landing, so its kinetics means little for bulky precursors.", "network": "The steps were listed by rule: the loss of each ligand, the scissions of small fragments, chosen transfers of H and of ligands, and the ways to volatile products. A step outside that list may be faster. A metal complex or silane that any of our cycles doses is taken only in the pose in which it lands, even where a step makes it on the face. Some have a form that is lower by 0.2 to about 2 eV, so such a step can be far too slow. A larger ligand breaks down only by the one or two routes that a rough search with the learned potential PET-MAD found easiest, and takes H in one order. That choice matters: for one Ru precursor, adding other cycles' carbon fragments cut the growth 7 to 600 times, and the precursor's own deposition thousands of times.", "rates": "Harmonic transition-state theory, on the adsorbates' own modes less a saddle's lowest, with those under 50 cm⁻¹ raised to that, and ideal gases with their full entropy. There's no tunnelling, and equivalent paths count once. Diffusion and a molecule's landing in its adsorbed state are assumed to have no barrier. An atom joins or leaves a solid, with no barrier, as a bare adatom. On a flat face a lone one usually lies well above the solid, so the last ligand may leave more easily at a real step or island. A metal atom can also do so with one of the face's O, as at a kink, and in a further run with one halogen. Either can give etching, which may or may not be real. Where DFT's layers of a compound film's own elements, or of Al or Zn, gather into islands, atoms also pass straight between those and the solids, which can speed etching as well as growth, though a step's values are a lone adatom's. Other atoms first have to leave theirs.", "simulation": "Our own mean-field rate equations, with 15 sites a nm² and nothing fitted to measurements, ran from the clean face for up to 100 cycles. Residues can go on building up for thousands, so even a growth that isn't marked as still changing may later fall, or stop. By-products never return, one with a metal, Si or B but no C or H leaves no faster than its vapour pressure in that functional allows (where it isn't also a reactant, and the calculated solids and 100 Pa of O2 can make it up; RPBE's is often many powers of ten above the others', and can give false etching), and the face keeps its structure. In a cycle, residues stay on top and block the face, and a solid that their chemical potentials favour is only noted. The precursor was also run by itself, on the steps that all its cycles on this face share, and once more with its metal's carbides, nitrides, oxides and phosphides free to grow and one atomic layer of the film within reach. Any carbon of its own can also become graphite, with no barrier, in a third such run, and in no other. In those three its own O, and its N except on a nitride, are crowded as its other fragments are. No other solid has a surface of its own, so the model can miss the growth of an oxide that ends a real window. The cycles ended sooner only where they repeated exactly, or were very slow to integrate. Any others are marked as still changing if their deposit varied by over 5% plus 0.005 atoms a nm² in the last 30, unless they swing. A swing's mean can depend on the time steps. The metal and each calculated compound of the film's two elements can grow, with no barrier to nucleation or to mixing, though a bare metal atom reaches a compound only through its pure solid, and one atomic layer of the earlier film can react in each cycle, or in the whole of a reactant's run by itself. Many windows rest on that depth. Si or B that nothing takes up stays adsorbed, so its dose limits itself by assumption. Bare foreign adatoms that are under 1e-20 a site name no solid, unless the face also holds islands of them, or bare carbon chains.", "crowding": "A fragment's binding weakens as in DFT's layers of it, or of one with the same two or more atoms other than H, and steeply beyond the densest, which a small cell can make too sharp for a large ligand. Any other, and NH3, is raised by the layer's spreading pressure times its van der Waals footprint, and if it's volatile by at most its binding. Any attraction in DFT's layers is left out, unless single atoms gather into islands. A gas with a calculated vapour pressure counts as volatile above 1e-4 Pa, a sharp switch that can itself start or stop the growth. Only this cycle's own layers lend their curves, so another cycle on this face may crowd the same fragment differently. A molecule that may lie on top of the layer takes almost no room, so one that evaporates slowly can pile up past a layer. A metal complex's saddle is raised as its reactants are, and any other by the mean of its two sides. There are no hydrogen bonds between unlike species, so NH3 and H2O are hindered too much. In 5678 of our rev-vdW-DF2 calculations of a fragment or a saddle in a layer of another, made after this rule was chosen, the mean rise was 0.52 eV, and 0.80 eV by this rule, whose mean error was 0.50 eV (77% of the rises' mean size). 40% of those layers were of O, CO, Cl or F, and 75% on pure metals. A full layer can jam, since a step's products need their whole size in it, which can give a false lack of growth. Growth can be very sensitive to those sizes: making one residue 7% smaller cut one cycle's a hundredfold, and giving fragments that differ only in H their own sizes, in place of one, moved some onsets by over 200 K, in several functionals alike. The model also assumes that H crowds only H, that bare metal atoms crowd only each other, that a co-reactant's own O, N, halogen, Si, B, Al or Zn species crowd only each other (but for O beside a halide or oxide precursor), and that all the rest crowd each other. In DFT's layers those groups do crowd each other. The assumption stands in for a real layer's defects and for reactions on top of it, so the groups' amounts can add up to more than a real face holds. One further run has a single group. Where a layer was calculated in two cells, and its lone fragment binds more strongly in the wider one than in the narrower, that gain is left out, as is any smaller repulsion."}, "checks_against_measurements": ["This model missed our pass mark against published processes (70% of each outcome right, and temperatures within 50 K, better than guessing their median and 75% in order). So did an earlier version, whose cases guided its changes. It ran at its own doses, on flat faces, and is fitted to no case, but wasn't built blind to any. Growth counted, self-limited or not, at any temperature that the paper tried, unless one foreign solid stayed favoured. The figures are rev-vdW-DF2's. Its new cases are too few for a pass. Of 6 processes that grew the metal, it grew it in 3, but all of those are just old cases with one more dose. In 6 that grew an oxide or a nitride, it grew no metal, but nothing else either. For 7 precursors, its temperatures of decomposition were a mean 219 K from the published ones (42% of the absolute temperature; +162 K with its sign), or 120 K (23%; +40 K) if their carbon can become graphite, against 85 K for guessing their median. Many of the published ones are only upper bounds, and one is disputed. On the old cases, which are no test of the changes, it grew the metal in 19 of the 24 that did (RPBE in 4, and rev-vdW-DF2 in 2 if every adsorbate crowds every other), and wrongly in 3 of the 11 that didn't. It was off by 78 K (16%; +58 K) in 18 lowest reported temperatures of growth, against 47 K for guessing, and by 267 K (50%; +255 K) in 8 of decomposition, or 126 K (24%; +37 K) with graphite, against 86 K. Temperatures outside 50 to 650 °C count as those ends, and without graphite 9 of the 15 precursors didn't decompose below 650 °C. Most of the processes that grew the metal burn the ligands of Ru, Rh or Ir, and none confirms the model's growth from a chloride, or of a silicide or an aluminide.", "Against the tabulated enthalpies of 26 whole reactions of 12 precursors (halides, carbonyls and RuO₄), for each molecule of precursor, the mean absolute error was 1.57 eV (47% of the mean size) in rev-vdW-DF2, 1.59 (47%) in r²SCAN+rVV10, 1.94 (57%) in optB88-vdW and 1.76 (52%) in RPBE. Every one was too far uphill in every method, so the methods' spread doesn't show this error. VASP repeated three of them in all but RPBE, and was a further 0.05 to 0.36 eV uphill (2% to 13% of the error). In rev-vdW-DF2, 93 differences between them of over 0.3 eV (5.1 on average) were 15% off, and 95% had the right sign. So rev-vdW-DF2 missed our pass mark (0.5 eV and 15%). For 3 that burn two precursors' ligands, the mean absolute error was 5.53 eV (8.9% of the mean size) in rev-vdW-DF2, 4.46 (7.1%) in r²SCAN+rVV10, 5.67 (9.1%) in optB88-vdW and 4.88 (7.8%) in RPBE. So rev-vdW-DF2 missed our pass mark (the same).", "Against 15 barriers of small molecules on Ru, Rh, Ir and NiAl, derived from measurements (three are those of functionals that match molecular beams, one of them RPBE), the mean absolute error was 0.41 eV (46% of the mean size) in rev-vdW-DF2, 0.50 (55%) in r²SCAN+rVV10, 0.35 (39%) in optB88-vdW and 0.16 (18%) in RPBE. On average rev-vdW-DF2 put the 7 from the gas 0.56 eV (77%) too low, the 5 splittings on the surface 0.29 eV (31%) too low and the 3 recombinations 0.28 eV (22%) too high. In rev-vdW-DF2, 29 differences between them of over 0.2 eV (0.87 on average) were 58% off, and 86% had the right sign. So rev-vdW-DF2 missed our pass mark (0.2 eV and 25%, with differences under 50% off and 85% right in sign). RPBE met it. Trends between faces are barely tested. No measured case had a halogen, a precursor or a large ligand, or was on Mo or a silicide.", "Against 9 binding energies of H, O and small molecules on Ru, Rh and Ir, derived from measurements, the mean absolute error was 0.33 eV (29% of the mean size) in rev-vdW-DF2, 0.49 (43%) in r²SCAN+rVV10, 0.33 (29%) in optB88-vdW and 0.29 (25%) in RPBE. In rev-vdW-DF2, all of them were too strong. RPBE's error is mostly that of NH₃ and two alkanes, which it binds too weakly or not at all. In rev-vdW-DF2, 7 differences between them of over 0.2 eV (0.61 on average) were 25% off, and 100% had the right sign. So rev-vdW-DF2 missed our pass mark (0.2 eV and 25%, with differences under 50% off and 85% right in sign). Trends between faces are barely tested. No measured case had a halogen, a precursor or a large ligand, or was on Mo or a compound."], "this_network": {"fragments": 82, "steps": {"with a saddle": 132, "with no saddle on their lowest proposed path": 3, "with an estimated top": 3}, "layers": 21}, "how_steps_are_given": "Each functional's list is the reaction energy and the barrier (electronic, in eV), and log10 of the rate constant per second at 200, 300 and 400 °C. All are for the bare face, and count from reactants that lie apart, so crowding changes them. A rate is the constant times each reactant's coverage, and a landing's is for one site at its dose's pressure. The bonds and the prefactor are rev-vdW-DF2's, and the prefactor goes with the electronic barrier at 300 °C. The lists of fastest steps rank only scissions, chosen transfers and desorption, and not additions or most other reverse steps, which may be faster.", "cycle": {"simulation": "rev-vdW-DF2's at 375 °C", "outcome": "unlimited growth, off the film's composition, with solid Si3N4 favoured", "its last cycle's balance for each Ru atom, to two figures, without traces but with side reactions, which an endless supply of gas can make huge": "Ru(Me-amd)2(CO)2(g) + 1.5 SiH3CH3(g) → 0.5 Ru2Si3(s) + 1.9 CH3NCCH2(g) + C2H2(g) + 1.9 HCN(g) + 2 CO(g) + 6.9 H2(g) + 0.12 N2(g)", "route": "One closed route along that cycle's net flows, for one unit of Ru2Si3. Others run beside it, so its net reaction needn't be the balance.", "net": {"reaction": "2 Ru(Me-amd)2(CO)2(g) + 3 SiH3CH3(g) → Ru2Si3(s) + 4 CH3NCCH2(g) + 3/2 C2H2(g) + 4 HCN(g) + 4 CO(g) + 27/2 H2(g)", "electronic energy, and free energy at 200, 300 and 400 °C with each gas at 1 bar, in eV": {"rev-vdW-DF2": [20.4, 3.13, 0.16, -2.84], "r²SCAN+rVV10": [22.46, 5.2, 2.22, -0.78], "optB88-vdW": [20.46, 3.2, 0.22, -2.78], "RPBE": [17.52, 0.26, -2.72, -5.72]}, "agreement": "The functionals disagree on the sign at 300 °C, where they differ by up to 4.94 eV, or 371% of its mean size.", "by_other_methods": {"about": "Enthalpy at 298 K, partly from measurement. The gases and the solid's free atoms are in each method, in Gaussians, with rev-vdW-DF2's vibrations. The atoms condense by their elements' measured enthalpies of sublimation (CRC Handbook, 2000), and a compound forms from its elements in rev-vdW-DF2. It has no spin–orbit coupling, whose lowering of a heavy atom would put deposition further downhill. No rate or simulation uses it. Against the tabulated enthalpies of 12 reductions of gaseous halides and oxides by H₂, the mean absolute error was 0.46 eV (20% of the mean size) in ωB97M-V, 0.55 (23%) in ωB97M(2) and 0.35 (15%) in CCSD(T). So ωB97M-V missed our pass mark (0.5 eV and 15%). On the 26 reactions by which the slabs' methods were checked, the mean absolute error was 0.72 eV (21% of the mean size) in ωB97M-V, 0.85 (25%) in ωB97M(2) and 0.32 (9.4%) in CCSD(T). On the 3 that burn ligands, the mean absolute error was 1.68 eV (2.7% of the mean size) in ωB97M-V, 1.68 (2.7%) in ωB97M(2) and 0.32 (2.1%) in CCSD(T) (on the 1 that gave a value). No scored case had Rh or Ir.", "enthalpy_at_25_°C_eV": {"CCSD(T)": 15.65, "ωB97M-V": 15.8, "ωB97M(2)": 17.03}}}, "doses": [{"dose": "Ru(Me-amd)2(CO)2", "sum": "2 Ru(Me-amd)2(CO)2(g) + 3 Si* → Ru2Si3(s) + 4 CH3NCCH2(g) + 4 HCN(g) + 4 CO(g) + 6 H2(g)", "steps": [{"step": "Ru(Me-amd)2(CO)2(g) → Ru(Me-amd)2(CO)2*", "times": "2", "rev-vdW-DF2": [-1.29, 0.0, 3.6, 3.6, 3.6], "r²SCAN+rVV10": [-1.52, 0.0, 3.6, 3.6, 3.6], "optB88-vdW": [-1.38, 0.0, 3.6, 3.6, 3.6], "RPBE": [1.22, 1.22, -19.2, -16.7, -15.0]}, {"step": "Ru(Me-amd)2(CO)2* → Ru(Me-amd)2(CO)* + CO*", "times": "2", "rev-vdW-DF2": [-2.53, 0.02, 12.3, 12.3, 12.4], "r²SCAN+rVV10": [-2.69, 0.01, 12.5, 12.5, 12.5], "optB88-vdW": [-2.39, 0.02, 12.3, 12.3, 12.4], "RPBE": [-1.85, 0.07, 11.8, 12.0, 12.0], "bonds_at_the_saddle": "Ru–C 2.35 Å", "log10_prefactor": 12.5}, {"step": "Ru(Me-amd)2(CO)* → Ru(Me-amd)(CO)* + Me-amd*", "times": "2", "rev-vdW-DF2": [-0.18, 0.62, 6.6, 7.8, 8.6], "r²SCAN+rVV10": [-0.27, 0.65, 6.2, 7.4, 8.3], "optB88-vdW": [-0.16, 0.55, 7.3, 8.3, 9.0], "RPBE": [-0.59, 0.52, 7.6, 8.6, 9.3], "bonds_at_the_saddle": "Ru–N 2.94 Å", "log10_prefactor": 13.2}, {"step": "Ru(Me-amd)(CO)* → Ru(CO)* + Me-amd*", "times": "2", "rev-vdW-DF2": [0.68, 0.83, 3.8, 5.3, 6.4], "r²SCAN+rVV10": [0.72, 0.93, 2.8, 4.5, 5.7], "optB88-vdW": [0.67, 0.79, 4.3, 5.7, 6.8], "RPBE": [0.41, 0.76, 4.6, 6.0, 7.0], "bonds_at_the_saddle": "Ru–N 3.05 Å", "log10_prefactor": 12.6}, {"step": "Me-amd* → CH3NC(CH3)NCH2* + H*", "times": "4", "rev-vdW-DF2": [0.39, 1.06, 3.1, 4.9, 6.1], "r²SCAN+rVV10": [0.54, 1.07, 3.0, 4.8, 6.1], "optB88-vdW": [0.35, 1.13, 2.4, 4.3, 5.6], "RPBE": [0.47, 1.17, 1.9, 3.9, 5.3], "bonds_at_the_saddle": "C–H 1.58 Å", "log10_prefactor": 14.2}, {"step": "CH3NC(CH3)NCH2* → CH3NC(CH3)NCH* + H*", "times": "4", "rev-vdW-DF2": [0.46, 0.76, 6.3, 7.5, 8.3], "r²SCAN+rVV10": [0.39, 0.68, 7.1, 8.2, 8.9], "optB88-vdW": [0.63, 0.94, 4.3, 5.9, 7.0], "RPBE": [0.71, 1.01, 3.6, 5.3, 6.5], "bonds_at_the_saddle": "C–H 1.61 Å", "log10_prefactor": 14.2}, {"step": "CH3NC(CH3)NCH* → CH3NC(CH3)N* + CH*", "times": "4", "rev-vdW-DF2": [0.14, 0.95, 3.2, 4.9, 6.1], "r²SCAN+rVV10": [0.04, 0.93, 3.5, 5.1, 6.3], "optB88-vdW": [0.11, 0.92, 3.5, 5.2, 6.4], "RPBE": [0.3, 1.06, 2.1, 4.0, 5.4], "bonds_at_the_saddle": "C–N 1.92 Å", "log10_prefactor": 13.3}, {"step": "CH3NC(CH3)N* → CH3CNCH3* + N*", "times": "4", "rev-vdW-DF2": [0.21, 0.54, 6.7, 7.6, 8.3], "r²SCAN+rVV10": [0.32, 0.67, 5.3, 6.5, 7.3], "optB88-vdW": [0.2, 0.45, 7.7, 8.5, 9.0], "RPBE": [0.23, 0.55, 6.6, 7.5, 8.2], "bonds_at_the_saddle": "C–N 1.94 Å", "log10_prefactor": 12.4}, {"step": "CH3CNCH3* → CH3NCCH2* + H*", "times": "4", "rev-vdW-DF2": [0.5, 0.92, 2.6, 4.0, 5.1], "r²SCAN+rVV10": [0.36, 0.85, 3.3, 4.6, 5.6], "optB88-vdW": [0.55, 1.0, 1.7, 3.3, 4.5], "RPBE": [0.92, 1.35, -2.0, 0.3, 1.9], "bonds_at_the_saddle": "C–H 1.65 Å", "log10_prefactor": 12.1}, {"step": "CH3NCCH2* → CH3NCCH2(g)", "times": "4", "rev-vdW-DF2": [1.86, 1.86, 0.3, 3.6, 5.9], "r²SCAN+rVV10": [2.09, 2.09, -2.1, 1.6, 4.2], "optB88-vdW": [1.8, 1.8, 0.9, 4.1, 6.3], "RPBE": [0.51, 0.51, 13.0, 13.1, 13.1], "log10_prefactor": 20.0}, {"step": "Ru(CO)* → Ru* + CO*", "times": "2", "rev-vdW-DF2": [0.25, 0.47, 7.4, 8.2, 8.8], "r²SCAN+rVV10": [0.13, 0.52, 6.9, 7.8, 8.5], "optB88-vdW": [0.26, 0.52, 6.9, 7.8, 8.5], "RPBE": [0.28, 0.7, 5.0, 6.3, 7.1], "bonds_at_the_saddle": "Ru–C 2.37 Å", "log10_prefactor": 12.4}, {"step": "CO* → CO(g)", "times": "4", "rev-vdW-DF2": [1.77, 1.77, -2.3, 0.8, 3.0], "r²SCAN+rVV10": [1.87, 1.87, -3.4, -0.1, 2.2], "optB88-vdW": [1.72, 1.72, -1.7, 1.3, 3.4], "RPBE": [1.4, 1.4, 1.7, 4.1, 5.7], "log10_prefactor": 16.4}, {"step": "CH* + N* → HCN*", "times": "4", "rev-vdW-DF2": [0.09, 1.3, -0.7, 1.7, 3.5], "r²SCAN+rVV10": [0.17, 1.36, -1.2, 1.3, 3.1], "optB88-vdW": [0.05, 1.31, -0.7, 1.7, 3.4], "RPBE": [-0.42, 1.2, 0.4, 2.6, 4.2], "bonds_at_the_saddle": "C–N 1.95 Å", "log10_prefactor": 13.2}, {"step": "HCN* → HCN(g)", "times": "4", "rev-vdW-DF2": [0.84, 0.84, 7.1, 8.5, 9.5], "r²SCAN+rVV10": [0.9, 0.9, 6.5, 8.0, 9.0], "optB88-vdW": [0.82, 0.82, 7.4, 8.7, 9.7], "RPBE": [0.35, 0.35, 12.4, 12.8, 13.1], "log10_prefactor": 15.9}, {"step": "2 H* → H2*", "times": "6", "rev-vdW-DF2": [0.1, 0.2, 10.9, 11.2, 11.5], "r²SCAN+rVV10": [0.07, 0.17, 11.2, 11.5, 11.7], "optB88-vdW": [0.12, 0.24, 10.4, 10.8, 11.2], "RPBE": [0.05, 0.16, 11.3, 11.6, 11.8], "bonds_at_the_saddle": "H–H 1.32 Å", "log10_prefactor": 12.9}, {"step": "H2* → H2(g)", "times": "6", "rev-vdW-DF2": [0.35, 0.35, 11.5, 12.1, 12.4], "r²SCAN+rVV10": [0.48, 0.48, 10.1, 10.9, 11.4], "optB88-vdW": [0.26, 0.26, 12.5, 12.8, 13.1], "RPBE": [0.13, 0.13, 13.0, 13.1, 13.1], "log10_prefactor": 15.1}, {"step": "Ru* → Ru(s)", "times": "2", "reaction_energy_eV": {"rev-vdW-DF2": -1.86, "r²SCAN+rVV10": -1.65, "optB88-vdW": -1.77, "RPBE": -1.63}}, {"step": "2/3 Ru(s) + Si* → 1/3 Ru2Si3(s)", "times": "3", "reaction_energy_eV": {"rev-vdW-DF2": -1.12, "r²SCAN+rVV10": -1.31, "optB88-vdW": -1.09, "RPBE": -1.26}}]}, {"dose": "SiH3CH3", "sum": "3 SiH3CH3(g) → 3/2 C2H2(g) + 15/2 H2(g) + 3 Si*", "steps": [{"step": "SiH3CH3(g) → SiH3CH3*", "times": "3", "rev-vdW-DF2": [-1.65, 0.0, 5.1, 5.0, 5.0], "r²SCAN+rVV10": [-1.86, 0.0, 5.1, 5.0, 5.0], "optB88-vdW": [-1.47, 0.0, 5.1, 5.0, 5.0], "RPBE": [-0.89, 0.0, 5.1, 5.0, 5.0]}, {"step": "SiH3CH3* → SiH2CH3* + H*, with no saddle by assumption", "times": "3", "note": "Many starts of SiH3CH3* fell apart as they relaxed on the learned potential PET-MAD, so the simulation lets it split and rejoin with no saddle, beside any path that has one. DFT didn't test that.", "reaction_energy_eV": {"rev-vdW-DF2": 0.02, "r²SCAN+rVV10": 0.06, "optB88-vdW": -0.01, "RPBE": 0.04}}, {"step": "SiH2CH3* → SiHCH3* + H*", "times": "3", "rev-vdW-DF2": [0.23, 0.56, 8.3, 9.2, 9.9], "r²SCAN+rVV10": [0.17, 0.54, 8.5, 9.4, 10.0], "optB88-vdW": [0.32, 0.68, 7.0, 8.1, 9.0], "RPBE": [0.3, 0.66, 7.2, 8.3, 9.1], "bonds_at_the_saddle": "Si–H 3.38 Å", "log10_prefactor": 14.1}, {"step": "SiHCH3* → SiCH3* + H*", "times": "3", "rev-vdW-DF2": [0.04, 0.36, 10.5, 11.1, 11.6], "r²SCAN+rVV10": [0.08, 0.45, 9.6, 10.3, 10.9], "optB88-vdW": [0.04, 0.39, 10.3, 10.9, 11.4], "RPBE": [0.04, 0.39, 10.3, 10.9, 11.4], "bonds_at_the_saddle": "Si–H 3.44 Å", "log10_prefactor": 14.3}, {"step": "SiCH3* → CH3* + Si*", "times": "3", "rev-vdW-DF2": [0.99, 1.44, -3.1, -0.5, 1.4], "r²SCAN+rVV10": [1.19, 1.65, -5.4, -2.4, -0.2], "optB88-vdW": [0.97, 1.41, -2.8, -0.2, 1.6], "RPBE": [1.68, -5.7, -2.6, -0.4], "bonds_at_the_saddle": "C–Si 2.91 Å", "log10_prefactor": 12.2}, {"step": "CH3* → CH2* + H*", "times": "3", "rev-vdW-DF2": [0.42, 0.7, 5.7, 6.7, 7.5], "r²SCAN+rVV10": [0.35, 0.63, 6.4, 7.3, 8.0], "optB88-vdW": [0.51, 0.82, 4.4, 5.6, 6.5], "RPBE": [0.71, 0.94, 3.1, 4.6, 5.6], "bonds_at_the_saddle": "C–H 1.61 Å", "log10_prefactor": 12.9}, {"step": "CH2* → CH* + H*", "times": "3", "rev-vdW-DF2": [0.05, 0.24, 11.1, 11.5, 11.7], "r²SCAN+rVV10": [0.11, 0.29, 10.6, 11.0, 11.3], "optB88-vdW": [0.05, 0.27, 10.8, 11.2, 11.5], "RPBE": [0.11, 0.28, 10.7, 11.2, 11.5], "bonds_at_the_saddle": "C–H 1.60 Å", "log10_prefactor": 13.6}, {"step": "2 CH* → C2H2*", "times": "3/2", "rev-vdW-DF2": [-0.45, 0.74, 5.1, 6.5, 7.5], "r²SCAN+rVV10": [-0.54, 0.74, 5.1, 6.5, 7.5], "optB88-vdW": [-0.45, 0.76, 4.9, 6.3, 7.3], "RPBE": [-0.65, 0.67, 5.8, 7.1, 8.0], "bonds_at_the_saddle": "C–C 1.99 Å", "log10_prefactor": 13.0}, {"step": "C2H2* → C2H2(g)", "times": "3/2", "rev-vdW-DF2": [1.87, 1.87, -1.9, 1.5, 3.8], "r²SCAN+rVV10": [2.08, 2.08, -4.2, -0.4, 2.2], "optB88-vdW": [1.77, 1.77, -0.8, 2.3, 4.5], "RPBE": [1.11, 1.11, 6.2, 8.1, 9.5], "log10_prefactor": 17.9}, {"step": "2 H* → H2*", "times": "15/2", "values": "as above"}, {"step": "H2* → H2(g)", "times": "15/2", "values": "as above"}]}]}, "competing_reactions": {"fastest_steps_of_each_reactant_and_ligand": {"Ru(Me-amd)2(CO)2*": [{"step": "Ru(Me-amd)2(CO)2* → Ru(Me-amd)2(CO)* + CO*", "values": "as above"}, {"step": "Ru(Me-amd)2(CO)2* → Ru(Me-amd)2(CO)2(g)", "rev-vdW-DF2": [1.29, 1.29, 9.1, 11.3, 12.9], "r²SCAN+rVV10": [1.52, 1.52, 6.7, 9.4, 11.2], "optB88-vdW": [1.38, 1.38, 8.1, 10.6, 12.2], "RPBE": [-1.22, 0.0, 13.0, 13.1, 13.1], "log10_prefactor": 22.7}, {"step": "Ru(Me-amd)2(CO)2* → Ru(Me-amd)(CO)2* + Me-amd*", "note": "Its top isn't a converged saddle, but is held where a learned potential's was.", "rev-vdW-DF2": [-2.64, 0.37, 8.1, 8.8, 9.3], "r²SCAN+rVV10": [-2.81, 0.31, 8.8, 9.3, 9.7], "optB88-vdW": [-2.46, 0.44, 7.4, 8.2, 8.8], "RPBE": [-2.26, 0.69, 4.7, 6.0, 6.9], "log10_prefactor": 12.0}], "SiH3CH3*": [{"step": "SiH3CH3* → SiH2CH3* + H*, with no saddle by assumption", "values": "as above"}, {"step": "SiH3CH3* → SiH2CH3* + H*", "rev-vdW-DF2": [0.02, 0.36, 10.0, 10.6, 11.1], "r²SCAN+rVV10": [0.06, 0.45, 9.1, 9.9, 10.4], "optB88-vdW": [-0.01, 0.36, 10.0, 10.6, 11.1], "RPBE": [0.04, 0.4, 9.5, 10.2, 10.7], "bonds_at_the_saddle": "Si–H 3.26 Å", "log10_prefactor": 13.8}, {"step": "SiH3CH3* → SiH3CH3(g)", "rev-vdW-DF2": [1.65, 1.65, -0.8, 2.2, 4.2], "r²SCAN+rVV10": [1.86, 1.86, -3.0, 0.4, 2.7], "optB88-vdW": [1.47, 1.47, 1.2, 3.8, 5.6], "RPBE": [0.89, 0.89, 7.3, 8.9, 10.0], "log10_prefactor": 16.7}], "Me-amd*": [{"step": "Me-amd* → CH3NC(CH3)NCH2* + H*", "values": "as above"}, {"step": "Me-amd* → CH3CNCH3* + CH3N*", "rev-vdW-DF2": [-0.03, 1.31, -0.7, 1.6, 3.2], "r²SCAN+rVV10": [0.03, 1.29, -0.5, 1.8, 3.4], "optB88-vdW": [-0.03, 1.33, -0.9, 1.4, 3.1], "RPBE": [0.13, 1.72, -5.1, -2.0, 0.1], "bonds_at_the_saddle": "C–N 2.16 Å", "log10_prefactor": 13.1}], "CO*": [{"step": "CO* → CO(g)", "values": "as above"}, {"step": "CO* → C* + O*", "rev-vdW-DF2": [0.97, 2.82, -17.4, -12.3, -8.6], "r²SCAN+rVV10": [0.8, 2.87, -17.9, -12.6, -9.0], "optB88-vdW": [0.95, 2.78, -16.9, -11.9, -8.3], "RPBE": [1.68, 3.33, -22.9, -16.8, -12.5], "bonds_at_the_saddle": "C–O 1.84 Å", "log10_prefactor": 12.5}]}, "the_precursor_alone": {"about": "One dose and purge of the precursor on the clean face at 400 °C, in rev-vdW-DF2's simulation.", "gases_given_off_less_taken_up_per_nm2": {"H2(g)": 8.6, "CO(g)": 3.0, "HCN(g)": 1.9, "Ru(Me-amd)2(CO)2(g)": -1.5, "CH3NCCH2(g)": 1.4, "C2H2(g)": 0.39, "CH3CHNCH3(g)": 0.032}, "left_on_each_nm2": {"N*": 2.6, "C2*": 2.5}, "one_of_its_routes": "3 RuSi(s) + Ru(Me-amd)2(CO)2(g) → Ru4Si3(s) + 2 CH3NCCH2(g) + 2 CO(g) + 4 H2(g) + C2* + 2 N*", "steps": [{"step": "Ru(Me-amd)2(CO)2(g) → Ru(Me-amd)2(CO)2*", "values": "as above"}, {"step": "Ru(Me-amd)2(CO)2* → Ru(Me-amd)2(CO)* + CO*", "values": "as above"}, {"step": "Ru(Me-amd)2(CO)* → Ru(Me-amd)(CO)* + Me-amd*", "values": "as above"}, {"step": "Ru(Me-amd)(CO)* → Ru(CO)* + Me-amd*", "values": "as above"}, {"step": "Me-amd* → CH3NC(CH3)NCH2* + H*", "times": "2", "values": "as above"}, {"step": "CH3NC(CH3)NCH2* → CH3NC(CH3)NCH* + H*", "times": "2", "values": "as above"}, {"step": "CH3NC(CH3)NCH* → CH3NC(CH3)N* + CH*", "times": "2", "values": "as above"}, {"step": "CH3NC(CH3)N* → CH3CNCH3* + N*", "times": "2", "values": "as above"}, {"step": "CH3CNCH3* → CH3NCCH2* + H*", "times": "2", "values": "as above"}, {"step": "CH3NCCH2* → CH3NCCH2(g)", "times": "2", "values": "as above"}, {"step": "Ru(CO)* → Ru* + CO*", "values": "as above"}, {"step": "CO* → CO(g)", "times": "2", "values": "as above"}, {"step": "CH* → C* + H*", "times": "2", "rev-vdW-DF2": [0.42, 1.08, 3.0, 4.8, 6.1], "r²SCAN+rVV10": [0.34, 1.17, 2.0, 4.0, 5.4], "optB88-vdW": [0.44, 1.0, 3.9, 5.5, 6.7], "RPBE": [0.61, 1.19, 1.8, 3.8, 5.2], "bonds_at_the_saddle": "C–H 1.75 Å", "log10_prefactor": 14.3}, {"step": "2 C* → C2*", "note": "Its top isn't a converged saddle, but is held where a learned potential's was.", "rev-vdW-DF2": [-0.04, 0.5, 2.7, 4.3], "r²SCAN+rVV10": [0.17, 1.46, -2.1, 0.6, 2.5], "optB88-vdW": [-0.14, 1.2, 0.7, 2.9, 4.4], "RPBE": [-0.55, 1.02, 2.6, 4.4, 5.7], "log10_prefactor": 13.4}, {"step": "2 H* → H2*", "times": "4", "values": "as above"}, {"step": "H2* → H2(g)", "times": "4", "values": "as above"}, {"step": "Ru* → Ru(s)", "values": "as above"}, {"step": "4 RuSi(s) → Ru4Si3(s) + Si*", "times": "3/4", "reaction_energy_eV": {"rev-vdW-DF2": 1.35, "r²SCAN+rVV10": 1.62, "optB88-vdW": 1.16, "RPBE": 1.5}}, {"step": "4/3 Ru(s) + Si* → 1/3 Ru4Si3(s)", "times": "3/4", "reaction_energy_eV": {"rev-vdW-DF2": -1.29, "r²SCAN+rVV10": -1.57, "RPBE": -1.47}}]}, "by_thermodynamics": {"about": "Each reactant's most favourable overall reaction by itself or with the film, whatever its rate, among the calculated solids and this network's gases, by rev-vdW-DF2's free energy at 300 °C.", "Ru(Me-amd)2(CO)2": {"reaction": "4 RuSi(s) + Ru(Me-amd)2(CO)2(g) → Si3N4(s) + SiO2(s) + 5 Ru(s) + 11/2 C(s) + 9/2 CH4(g)", "electronic energy, and free energy at 200, 300 and 400 °C with each gas at 1 bar, in eV": {"rev-vdW-DF2": [-11.86, -13.18, -13.38, -13.58], "r²SCAN+rVV10": [-12.8, -14.13, -14.33, -14.52], "optB88-vdW": [-13.08, -14.4, -14.61, -14.8], "RPBE": [-9.38, -10.7, -10.91, -11.1]}, "agreement": "The functionals agree on the sign at 300 °C, where they differ by up to 3.70 eV, or 28% of its mean size."}, "SiH3CH3": {"reaction": "2 RuSi(s) + SiH3CH3(g) → Ru2Si3(s) + H2(g) + CH4(g)", "electronic energy, and free energy at 200, 300 and 400 °C with each gas at 1 bar, in eV": {"rev-vdW-DF2": [-1.07, -1.46, -1.54, -1.63], "r²SCAN+rVV10": [-0.93, -1.32, -1.41, -1.49], "optB88-vdW": [-1.06, -1.45, -1.53, -1.62], "RPBE": [-0.89, -1.28, -1.36, -1.45]}, "agreement": "The functionals agree on the sign at 300 °C, where they differ by up to 0.18 eV, or 12% of its mean size."}}, "decomposition_in_the_gas": {"method": "Single points in Gaussian bases in our DFT code, on PBE0-D3(BJ) structures, for the single steps that a search with the learned potential OrbMol-v2 found likeliest. Saddles have transition-state theory's rates, and bonds that break without one a ceiling, from rejoining at every collision. The rates are for 10 Pa of the vapour in 100 Pa of N2, and are forward ones alone, so less is lost where the products rejoin. Surfaces, chains and routes of several steps aren't counted, and can be far faster. Against 5 measured rates of silanes' and aluminium alkyls' eliminations at high pressure, the rates were off by a mean factor of 18.1 in ωB97M-V, 19.8 in PBE0-D3(BJ) and 86.0 in r²SCAN-D4. As free-energy barriers, in ωB97M-V, 8 differences between them of over 0.2 eV (0.68 on average) were 29% off, and 100% had the right sign. So ωB97M-V missed our pass mark (tenfold, with differences under 50% off and 85% right in sign). No transition metal's rate was checked, nor the slowing at low pressure. These rates aren't in the simulation.", "Ru(Me-amd)2(CO)2": {"fastest_at_400_°C": "Ru(Me-amd)2(CO)2 → Ru(Me-amd)2(CO) + CO", "log10 of a ceiling on the calculated channels' forward rate per second at 200, 300 and 400 °C": {"ωB97M-V": [0.5, 3.6, 5.7], "PBE0-D3(BJ)": [-1.7, 1.6, 4.0], "r²SCAN-D4": [-1.7, 2.1, 3.8], "ωB97M(2)": [-1.5, 2.0, 4.4], "CCSD(T)": [-0.5, 2.7, 5.0]}}, "SiH3CH3": {"fastest_at_400_°C": "SiH3CH3 → SiHCH3 + H2", "doubts": ["This molecule is one of the check's. At 915 °C and high pressure, ωB97M-V's rate for single molecules is 1.8 times too slow."], "log10 of the calculated channels' forward rate per second at 200, 300 and 400 °C": {"ωB97M-V": [-14.1, -9.2, -5.7], "PBE0-D3(BJ)": [-12.9, -8.2, -4.9], "r²SCAN-D4": [-12.6, -7.9, -4.7], "ωB97M(2)": [-15.1, -10.0, -6.4], "CCSD(T)": [-14.6, -9.5, -6.0]}}}}, "simulated_growth": {"about": "Simulated every 25 °C. Growth is the metal's atoms a nm² in the last cycle, and counts from 0.15. It's unlimited, as in chemical vapour deposition, if it's over 30 or if a dose of the precursor by itself still deposits over a quarter as much after 200 to 1,900 s of it, on the shared steps, which lack any traps or routes that this cycle's add. That deposit may then still be changing, by tenfold or more. What one reactant deposits otherwise is named at about that share, and etching is a net loss of the metal. Such rates assume an endless supply of gas. Self-limited growth needn't be saturated, since the cycle may clear the residues that stop a reactant by itself. A window is where growth is self-limited, the metal's share of the deposit is within 9 at.% of the film's, the precursor doesn't go on depositing with its residues, and no foreign solid is named. One is named only if it's favoured at the end of every dose (in unlimited growth, of the precursor's), among the elements and the incomplete set of compounds, nearly all binary, that were calculated. The face also has to hold over one atom a nm² of each of its foreign elements, even if only in whole ligands, so a solid may be favoured within a window too. Of several, the one that gains most for each of its atoms is named, though another may be more stable. Where the cycles swing, and no solid passes that test in all of them, one that passes it in over half of them is named. All four functionals put every checked deposition from a halide, a carbonyl or RuO4 too far uphill, by about half of its enthalpy's mean size, so a lack of growth, or etching, may be false even where they agree.", "doubt": "Any metal from the precursor by itself grows at this compound face's rates, though it would soon cover the face, so such growth may be false. The precursor's carbon has no sink in the model's main runs, so any that stays shuts the face, and limits the growth by assumption. A lack of deposition by the precursor alone, or a window's upper end, is therefore no sign that it's stable. In the other limit, if its carbon can also become graphite with no barrier, which may be too easy, the precursor alone first goes on depositing at 425 °C in rev-vdW-DF2. Only bare C atoms and chains become graphite, so any other fragments can jam the face, and delay that by over 100 K. Near or below the simulated amounts of N*, DFT's layers rebuild the face or react, so their saturation is unsure, and a real face may go on reacting.", "rev-vdW-DF2": {"outcomes": {"50 to 100 °C": "no growth of RuSi, with solid C favoured", "125 to 350 °C": "no growth of RuSi, with solid Si3N4 favoured", "375 to 425 °C": "unlimited growth, off the film's composition, with solid Si3N4 favoured", "450 °C": "unlimited growth, off the film's composition, with solid Si3N4 favoured; the precursor by itself deposits more if its residues can form RuC (which is unstable to its elements at 300 °C, and so stands for an impure film)", "475 to 575 °C": "unlimited growth, off the film's composition, with solid C favoured; the precursor by itself deposits more if its residues can form RuC (which is unstable to its elements at 300 °C, and so stands for an impure film)", "600 to 650 °C": "unlimited growth, off the film's composition, with solid C favoured"}, "°C": [100, 150, 200, 250, 300, 350, 400], "Ru in a cycle": [0, 0, 0, 0.0092, 0.023, 0.1, 0.4], "Si in a cycle": [0.0062, 0, 0, 0.014, 0.035, 0.15, 0.6], "Ru from the precursor alone, with no sink for its carbon": [0.02, 0.0058, 0, 0.0084, 0.015, 0.029, 0.21], "Ru from the precursor alone, if its residues can form solids, and its carbon graphite, with no barrier": [0.02, 0.0059, 0.008, 0, 0, 0.012, 0.11], "still_changing_in_the_last_cycle": "125 and 300 to 325 °C", "earlier_cycles_that_did_grow_where_the_last_doesn't,_if_ten_or_more": {"350 °C": 11}, "C left in broken ligands by its first dose": [4.6, 7.1, 4.8, 5.2, 5.4, 5.3, 5.1], "at_350_°C_where_the_cycles_give_no_growth": {"left_on_each_nm2": {"Si*": 14, "N*": 5.7, "C2*": 1.1}, "most_limiting_step": "CH* + N* → HCN*, in the dose and purge of SiH3CH3. Its barrier on the bare face is 1.30 eV. Made ten times faster both ways, it raises the growth a few cycles later from 0.1 to 0.65, the most of 35 tried that pile up no residue. Over the last 20 of 200 more cycles the mean growth is 0.29 with that haste, and 0.1 without."}}, "r²SCAN+rVV10": {"outcomes": {"50 to 175 °C": "no growth of RuSi, with solid C favoured", "200 to 375 °C": "no growth of RuSi, with solid Si3N4 favoured", "400 to 425 °C": "self-limited growth, off the film's composition, with solid Si3N4 favoured", "450 °C": "unlimited growth, off the film's composition, with solid Si3N4 favoured", "475 to 525 °C": "unlimited growth, off the film's composition, with solid C favoured", "550 to 650 °C": "unlimited growth, off the film's composition, with solid C favoured; the precursor by itself deposits more if its residues can form RuC (which is unstable to its elements at 300 °C, and so stands for an impure film)"}, "°C": [100, 150, 200, 250, 300, 350, 400], "Ru in a cycle": [0.0064, 0, 0, 0.0094, 0.011, 0.02, 0.2], "Si in a cycle": [0, 0.0095, 0, 0.014, 0.017, 0.03, 0.31], "Ru from the precursor alone, with no sink for its carbon": [0, 0, 0, 0.0079, 0.018, 0.013, 0.022], "Ru from the precursor alone, if its residues can form solids, and its carbon graphite, with no barrier": [0, 0, 0, 0.017, 0, 0, 0.011], "still_changing_in_the_last_cycle": "275 to 350 °C", "earlier_cycles_that_did_grow_where_the_last_doesn't,_if_ten_or_more": {"350 °C": 13, "375 °C": 20}, "C left in broken ligands by its first dose": [4.5, 6.8, 6.5, 4.8, 5.1, 5.0, 4.5], "at_375_°C_where_the_cycles_give_no_growth": {"left_on_each_nm2": {"Si*": 14, "N*": 7.6, "C2*": 0.15}, "most_limiting_step": "CH* + N* → HCN*, in the dose and purge of SiH3CH3. Its barrier on the bare face is 1.36 eV. Made ten times faster both ways, it raises the growth a few cycles later from 0.062 to 0.82, the most of 34 tried that pile up no residue. Over the last 20 of 200 more cycles the mean growth is 0.66 with that haste, and 0.061 without."}}, "optB88-vdW": {"outcomes": {"50 to 100 °C": "no growth of RuSi, with solid C favoured", "125 to 375 °C": "no growth of RuSi, with solid Si3N4 favoured", "400 to 475 °C": "unlimited growth, off the film's composition, with solid Si3N4 favoured", "500 to 650 °C": "unlimited growth, off the film's composition, with solid C favoured"}, "°C": [100, 150, 200, 250, 300, 350, 400], "Ru in a cycle": [0, 0, 0.015, 0.014, 0.013, 0.043, 0.2], "Si in a cycle": [0.011, 0, 0.022, 0.021, 0.02, 0.065, 0.3], "Ru from the precursor alone, with no sink for its carbon": [0.027, 0.012, 0.013, 0.0098, 0.0059, 0.016, 0.097], "Ru from the precursor alone, if its residues can form solids, and its carbon graphite, with no barrier": [0.028, 0.018, 0.012, 0.011, 0.0064, 0, 0.076], "still_changing_in_the_last_cycle": "200 to 250 °C", "where_the_layer_swings_from_cycle_to_cycle_so_that_the_last_ones'_mean_is_given": "600 to 625 °C", "C left in broken ligands by its first dose": [4.6, 8.1, 5.0, 4.3, 4.3, 4.7, 4.8], "at_375_°C_where_the_cycles_give_no_growth": {"left_on_each_nm2": {"Si*": 14, "N*": 5.1, "C2*": 1.5}, "most_limiting_step": "CH* + N* → HCN*, in the dose and purge of Ru(Me-amd)2(CO)2. Its barrier on the bare face is 1.31 eV. Made ten times faster both ways, it raises the growth a few cycles later from 0.088 to 1.1, the most of 30 tried that pile up no residue. Over the last 20 of 200 more cycles the mean growth is 1.1 with that haste, and 0.088 without."}}, "RPBE": {"outcomes": {"50 to 275 °C": "no growth of RuSi, with solid C favoured", "300 to 650 °C": "no growth of RuSi"}, "°C": [100, 150, 200, 250, 300, 350, 400], "Ru in a cycle": [0, 0, 0, 0, 0, 0, 0], "Si in a cycle": [0, 0, 0, 0, 0, 0, 0], "Ru from the precursor alone, with no sink for its carbon": [0, 0, 0, 0, 0, 0, 0], "Ru from the precursor alone, if its residues can form solids, and its carbon graphite, with no barrier": [0, 0, 0, 0, 0, 0, 0], "C left in broken ligands by its first dose": [0, 0, 0, 0, 0, 0, 0], "at_400_°C_where_the_cycles_give_no_growth": {"left_on_each_nm2": {"Si*": 14, "C2*": 0.3}}}, "rev-vdW-DF2, if every adsorbate crowds every other": {"50 to 75 °C": "no growth of RuSi", "100 to 275 °C": "no growth of RuSi, with solid Si3N4 favoured", "300 to 450 °C": "no growth of RuSi", "475 to 550 °C": "no growth of RuSi; the precursor by itself deposits more if its residues can form RuC (which is unstable to its elements at 300 °C, and so stands for an impure film)", "575 to 650 °C": "no growth of RuSi"}}, "one_simulated_cycle": {"about": "Cycle 100 of rev-vdW-DF2's simulation at 375 °C, on each nm². Only the largest amounts are given.", "doses": [{"dose": "Ru(Me-amd)2(CO)2", "gases_given_off_less_taken_up": {"H2(g)": 0.67, "CO(g)": 0.43, "CH3NCCH2(g)": 0.39, "HCN(g)": 0.24, "Ru(Me-amd)2(CO)2(g)": -0.21, "C2H2(g)": 0.13, "N2(g)": 0.0095}, "left_after_its_purge": {"Si*": 14, "N*": 4.5, "C2*": 1.6}, "change_in_solids": {"Ru2Si3(s)": 0.11}}, {"dose": "SiH3CH3", "gases_given_off_less_taken_up": {"H2(g)": 0.8, "SiH3CH3(g)": -0.32, "HCN(g)": 0.17, "C2H2(g)": 0.088, "N2(g)": 0.016}, "left_after_its_purge": {"Si*": 14, "N*": 4.3, "C2*": 1.6}, "change_in_solids": {}}]}, "simulated_window_up_to_400_°C": {"rev-vdW-DF2": "none", "r²SCAN+rVV10": "none", "optB88-vdW": "none", "RPBE": "none", "agreement": "No functional has one.", "rev-vdW-DF2, if every adsorbate crowds every other": "none", "self-limited growth, without the window's other conditions": {"rev-vdW-DF2": "none", "r²SCAN+rVV10": "400 °C", "optB88-vdW": "none", "RPBE": "none"}}}